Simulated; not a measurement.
{"formula": "Li8N2Se", "space_group": "I4_1md", "property": "point defect", "of": {"defect": "O on N's site"}, "method": {"name": "r²SCAN supercell at one k-point, searched from several starting structures in PBEsol, relaxed in VASP, given its energies by single points in our DFT code, corrected for its size, and set against HSE06's band edges", "program": "VASP 6.6.1 for the supercells' structures, with our DFT code for their energies, our DFT code for the band edges and the permittivity, and pydefect 0.10.1 for the correction", "known_error": "Twenty donors' levels were 0.15 eV from measured ones on average, but the seven deeper than 0.1 eV were 0.4 off and the worst 1.4; formation energies were 0.5 eV off for Schottky and Frenkel pairs, nearly all in halides, and a like calculation of neutral oxygen vacancies was 0.8 eV off. All those tests but the oxygen vacancies' had VASP's energies for the supercells, and not our DFT code's. The cells weren't relaxed again in our DFT code, which would usually change the energies only slightly."}, "notes": ["Charges from +1 to −1 were calculated, in a supercell of 88 atoms whose images lie 9.9 Å apart. There, at one mean-value k-point, away from Γ, VASP relaxed eleven defect structures with PBEsol, and then, with r²SCAN, the best at each charge that the defect held. A relaxation stops, often at its first step in the second functional, once it is predicted to gain under 4 meV more in the first or 8 meV in the second, and that gain is counted. One that runs out of steps may have up to 50 meV left. The size correction (after Kumagai and Oba) uses a static permittivity of 18.5 to 18.6 by axis.", "Aligned by the mean electrostatic potential, HSE06's valence-band top lies 0.59 eV below r²SCAN's, and its conduction-band bottom 0.12 eV below r²SCAN's, whose gap is 2.53 eV with the supercell's settings. Unless it is said below, a deep level stays put while those edges move, so its depth changes by that edge's shift.", "The remaining notes are on the crystal's structure and ground state.", "The gap in r²SCAN is typically 20 to 30% too narrow, by our tests."], "caution": "Some of these results are doubtful; see the notes after them.", "structure": {"cell": {"a": 7.02, "c": 9.897}, "sites": [["Li", "4a", 0, 0, 0], ["Li", "4a", 0, 0, 0.4229], ["Li", "8b", 0, 0.1533, 0.1935], ["Li", "16c", 0.1881, 0.2353, 0.5584], ["N", "8b", 0, 0.2685, 0.3841], ["Se", "4a", 0, 0, 0.7349]], "relaxed_in": "r²SCAN", "starting_structure": "a calculated one from the Materials Project"}, "values": {"host_band_gap_eV": 3.0, "stable_charges": [1, 0], "further_charges_may_be_stable": true, "transition_levels": [{"charges": "+1/0", "above_valence_band_eV": null, "below_conduction_band_eV": null}], "formation_energy_with_fermi_level_at_valence_band_top_eV": {"+1": -1.05, "0": null, "-1": 5.54}, "formation_energy_with_fermi_level_in_mid_gap_eV": 0.45, "growth_for_these_energies": {"favours_the_defect": "most", "chemical_potentials_from_elements_at_0_K_eV": {"O": -5.95, "N": -1.8}, "in_equilibrium_with": ["elemental Li", "solid Li₂Se from the Materials Project", "solid Li₂O from the Materials Project"]}}, "ground_state": {"method": "r²SCAN", "program": "our DFT code", "energy_above_hull_meV_per_atom": 0, "magnetic_order": "none"}, "notes_on_the_results": {"notes": ["The formation energies and levels are from single points in our DFT code with r²SCAN, at the same k-point, on the structures that VASP relaxed: the perfect cell's and the defect's at charges of +1, 0 and −1. The elements' energies are our DFT code's too, as the chemical potentials are. The structures, the spins, the orbitals that decide which states count, the trapped electron's binding and the band masses are VASP's. So are r²SCAN's own gap and band edges above.", "The level (+1/0) isn't settled: at a charge of 0, the search for a trapped electron found only one that has at most a quarter of its orbital on any one atom, and whose depth this method can't give. Such a carrier can still be a small polaron that one atom shares with its neighbours. By r²SCAN or r²SCAN+rVV10, with the self-interaction taken out, most that we examined had over two thirds of their orbital on seven atoms. It isn't known whether the defect can turn negative.", "At a charge of +1, it has 7 Li at 1.91 to 2.12 Å, where N had 9 Li at 1.92 to 2.18 Å (of which 2 Li are now 2.59 Å away).", "At a charge of −1 it or the atoms near it can rearrange, but the best such structure that was found misses being stable by 0.60 eV where it comes nearest: it has 7 Li at 1.79 to 2.13 Å, where N had 9 Li at 1.92 to 2.18 Å (of which 2 Li are now 3.17 to 3.31 Å away), and lies 0.7 Å off the site.", "These further numbers aren't settled. A state at a charge of 0 isn't counted, since a carrier might trap itself more deeply. If it is counted, then by r²SCAN's own states, at +1, 0 and −1, (+1/0) lies 0.02 eV inside the conduction band. At a charge of 0 the search for a trapped electron found one that is bound by 0.37 eV, but only 16% of it lies on its leading atom. The distortion that traps the electron costs 1.05 eV, so that its light would peak at 1.59 eV.", "These numbers aren't settled, and are only for information. With the Fermi level at the valence-band top, the formation energy came out at 1.94 eV or less at a charge of 0. A bound isn't a run's energy, but that of the next charge with a weakly bound carrier added.", "N₂ and O₂ are taken as no richer than at 1000 K and 1 bar, and all else is at 0 K. With the Fermi level less than 1.05 eV above the valence-band top its energy is below zero, so it would form until it had pushed the Fermi level back.", "Only the nearest neighbours are listed, so longer bonds may be left out. HSE06 often makes so wide a gap too narrow, by a few tenths of an eV or, in the widest, by over 2 eV, so levels may lie further from one edge or both than is given, and one just inside the true gap may be missed. The edges' error also passes into the formation energies of charged states, and of those with a shallow or localised carrier."]}, "run_times": {"this_property": ["Our DFT code, r²SCAN single point (22 atoms, 75 k-points): 10 s on 4 vCPUs (Intel Xeon).", "Our DFT code, HSE06 single point with band energies (22 atoms, 75 k-points, bands at 4 k-points): 1.8 min on 16 vCPUs (Intel Xeon).", "Our DFT code, r²SCAN single point with band energies (22 atoms, 75 k-points, bands at 4 k-points): 12 s on 4 vCPUs (Intel Xeon).", "Our DFT code, r²SCAN DFPT Γ-point phonons, permittivity and Born charges with their ground state (22 atoms, 75 k-points, further k-points of its own for the field's response): 41 s on 16 vCPUs (AMD EPYC).", "pydefect, finite-size charge corrections, 14 runs: 3 to 6 s each on 4 vCPUs (AMD EPYC), summing to 45 s.", "Our DFT code, r²SCAN single point, 4 runs (88 atoms, 1 k-point): from 24 s to 48 s (spin-polarised) on 4 vCPUs (Intel Xeon), summing to 2.4 min.", "Its runs, timed or not, include those on the perfect crystal, and any on an element, but not those behind its hull of competing phases."]}}